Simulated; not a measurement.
{"formula": "FrYPo2", "space_group": "P6_3/mmc", "property": "effective masses", "method": {"name": "r²SCAN+rVV10 without spin–orbit coupling or phonons, as the bare bands' conductivity masses, averaged over each edge's carriers at 300 K", "program": "The DFT code and BoltzTraP2 26.3.1"}, "notes": ["A carrier's mass is the harmonic mean over directions.", "The distance to the next band is the least at one k-point, among the states within 0.1 eV of the edge.", "Spin–orbit coupling on its heavy atoms can change the masses markedly.", "Spin–orbit coupling splits a degenerate valence top, and can make the holes' density-of-states mass lighter.", "Values are capped at 50 mₑ. A heavier mass is only rough, and the interpolation's noise can make it far too light.", "The remaining notes are on the crystal's structure and ground state.", "Nearly all the compounds of Fr and Po from which the hull is built are copies of like elements' compounds, so a missing competing phase is likelier than usual.", "Without spin–orbit coupling, the gap in r²SCAN+rVV10 of a compound of Pb, Bi or Po can be far wider than the real one, as it is in PbTe and Bi₂Te₃.", "With spin–orbit coupling a gap in r²SCAN+rVV10 is usually too narrow, so it needn't be nearer the real one than the gap without."], "caution": "Some of these results are doubtful; see the notes after them.", "structure": {"cell": {"a": 4.605, "c": 18.395}, "sites": [["Fr", "2c", "1/3", "2/3", 0.25], ["Y", "2a", 0, 0, 0], ["Po", "4f", "1/3", "2/3", 0.5954]], "relaxed_in": "r²SCAN+rVV10", "starting_structure": "a guess, made by putting other elements into another crystal's structure, with its cell estimated from like compounds, by learned potentials and a fit to DFT's volumes"}, "values": {"electron_mass_mₑ": 0.49, "electron_masses_by_direction_mₑ": {"in the ab plane": 0.45, "along c": 0.57}, "electron_density_of_states_mass_mₑ": 1.2, "effective_density_of_conduction_states_at_300_K_per_cm3": 3.3e+19, "conduction_bottom_at": "M", "distance_to_the_next_conduction_band_eV": 0.17, "hole_mass_mₑ": 0.58, "hole_masses_by_direction_mₑ": {"in the ab plane": 0.39, "along c": "over 50"}, "hole_density_of_states_mass_mₑ": 2.3, "effective_density_of_valence_states_at_300_K_per_cm3": 8.8e+19, "valence_top_at": "Γ", "distance_to_the_next_valence_band_eV": 0.0}, "ground_state": {"method": "r²SCAN+rVV10", "program": "dft", "energy_above_hull_meV_per_atom": 0, "magnetic_order": "none"}, "notes_on_the_results": {"notes": ["Holes, whose edge lies at Γ: 0.39 mₑ in the ab plane and 120 along c, with a harmonic mean of 0.58. Their density-of-states mass, with all bands and valleys, is 2.30 mₑ. Four bands meet at the edge, to within 5 meV."], "on_the_method": {"known_error": "Spin–orbit coupling takes much of this crystal's gap, so these masses can be far off, which our tests don't cover."}}, "run_times": {"this_property": ["r²SCAN+rVV10 single point with band energies, 2 runs (8 atoms, 50 k-points): 24 s (bands at 1 k-point) and 46 s (bands at 24 k-points) on 4 vCPUs (Intel Xeon).", "r²SCAN+rVV10 single point with band energies, 5 runs (8 atoms, 50 k-points): from 14 s (bands at 61 k-points) to 48 s (bands at 320 k-points) on 16 vCPUs (Intel Xeon), summing to 2.5 min.", "BoltzTraP2, band interpolation and Boltzmann transport (8 atoms, 7 bands, 282 irreducible k-points): 18 s on 4 vCPUs (Intel Xeon).", "Together these used 45 vCPU-minutes."]}}